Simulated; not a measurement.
{"formula": "UO2", "space_group": "Fm-3m", "property": "the thermal expansion, the Grüneisen parameter, and the volume and bulk modulus when warm", "method": {"name": "quasi-harmonic phonons, starting from the crystal as relaxed in r²SCAN+U (U = 1 eV on uranium)", "program": "The DFT code; the learned potential PET-OMat", "settings": {"functional": "r2SCAN+U", "axes": false}, "run_in": "r²SCAN+U", "by_quantity": ["bulk modulus: r²SCAN+U, Reuss's bound at 300 K", "Grüneisen parameter, linear thermal expansion: r²SCAN+U, quasi-harmonic to first order, at 300 K", "heat capacity: r²SCAN+U, quasi-harmonic to first order, at constant pressure, with the electrons' part, if any, at 300 K", "mean linear thermal expansion: r²SCAN+U, quasi-harmonic to first order"], "in_general": "Phonons at a few wavevectors are calculated with the crystal pulled and pushed, after relaxing it in the chosen functional. Grüneisen's relation gives the expansion, at the volume of 0 K. Further anharmonicity and magnetic disorder are left out. For 50 simple crystals at 300 K, PBEsol and r²SCAN were typically 5–10% off measurement, and one time in ten a quarter off (Adachi, 2009; Corruccini and Gniewek, 1961; others). The DFT code gives the forces and stresses. Our own scripts take the compliance and the phonons by finite differences, and sum over the modes. Learned potentials, on structures that they relaxed, usually guide the choice of wavevectors and swelling.", "caveats": ["Learned potentials only chose its wavevectors and screened its stability.", "This first-order formula was chosen here over the full quasi-harmonic one because it matched measured expansions better, and this crystal may have been among those compared."]}, "structure": {"cell": {"a": 5.486}, "sites": [["U", "4a", 0, 0, 0], ["O", "8c", 0.25, 0.25, 0.25]], "relaxed_in": "r²SCAN+U (U = 1 eV on uranium)", "starting_structure": "a measured one from the Crystallography Open Database"}, "values": {"mean_linear_thermal_expansion_at_300_K_by_r²SCAN+U_in_10⁻⁶/K": 8.1, "mean_linear_thermal_expansion_from_300_to_1000_K_by_r²SCAN+U_in_10⁻⁶/K": 9.0, "mean_Grüneisen_parameter_at_300_K_by_r²SCAN+U": 1.91, "thermal_pressure_coefficient_at_300_K_by_r²SCAN+U_in_MPa/K": 4.75, "Reuss_bulk_modulus_at_300_K_by_r²SCAN+U_in_GPa": "192.7 (and 200.2 at 0 K without vibrations)", "heat_capacity_at_constant_pressure_at_300_K_by_r²SCAN+U_in_J/(K·mol_of_atoms)": 21.0, "volume_at_300_K_with_vibrations_by_r²SCAN+U_in_Å³_per_atom": "13.9 (and 13.76 without them)", "mean_linear_thermal_expansion_at_300_K_in_the_full_quasi-harmonic_approximation_by_r²SCAN+U_in_10⁻⁶/K": 8.4, "share_of_the_positive_part_of_the_expansion_at_300_K_that_modes_with_a_negative_Grüneisen_parameter_cancel_by_r²SCAN+U_in_%": 0}, "notes_on_the_results": {"notes": ["Thermal expansion, quasi-harmonic to first order, in the DFT code with r²SCAN+U. The phonons are frozen waves at 3 special wavevectors, in supercells of up to 12 atoms, with the crystal pulled and pushed by up to 0.8%. The wavevectors were chosen by the learned potential PET-OMat, which gives 9.4 × 10⁻⁶/K for the mean coefficient, on a structure that the potential relaxed and DFT didn't. In our tests such a set typically missed a denser one's mean coefficient by 1%, and one time in ten by 4%.", "At 300 K the mean linear coefficient is 8.1 × 10⁻⁶/K. The mean coefficient is 3.9 at 100 K, 6.9 at 200 K, 8.6 at 400 K, 8.9 at 500 K, 9.2 at 700 K, 9.3 at 1000 K and 9.4 at 1300 K, and averages 9.0 from 300 to 1000 K. The modes and the stiffness are kept as at 0 K, so a real crystal's coefficient usually rises further when hot.", "At 300 K the coefficient is the mean Grüneisen parameter, 1.91, times the heat capacity, 2.48 J/(K cm³), over three times the bulk modulus, 196.1 GPa by Reuss's bound, all at the volume that zero-point motion gives at 0 K. The first two multiply to the thermal pressure coefficient, by which the pressure rises at fixed volume: 4.75 MPa/K. The full quasi-harmonic approximation, which lets the crystal soften as it swells and here, as a simplification, takes each frequency as a straight line in the strain, gives 8.4 × 10⁻⁶/K, and in insulators tends to overshoot.", "The lowest third of the modes, at 120 cm⁻¹ on average and with 95% of their kinetic energy on U, have a Grüneisen parameter of 1.99, and add 3.3 × 10⁻⁶/K to the mean coefficient. For the middle third (289 cm⁻¹, 97% on O) those are 2.33 and 3.4, and for the highest (472 cm⁻¹, 99% on O) 1.26 and 1.4. In our test, a finer set of wavevectors typically moved such a parameter by under 0.1, but by up to 0.4, and a frequency by up to 6%. No mode at these wavevectors has a negative Grüneisen parameter.", "Zero-point motion changes the static crystal's volume by +0.54%, and warming to 300 K by a further +0.44%, which makes 13.90 Å³ per atom. That takes the bulk modulus from the static crystal's 200.2 GPa to 192.7. The heat capacity at 300 K is 20.7 J/(K·mol of atoms) at constant volume, and 21.0 at constant pressure.", "The calculated modes' frequencies follow, in cm⁻¹ at the volume of 0 K, with each one's Grüneisen parameter under an even pressure in brackets. At q = (1/4, 1/4, 1/4), which stands for 25.0% of the zone: 67 (1.25), 68 (0.83), 117 (2.77), 284 (2.48), 325 (2.27), 413 (1.73), 416 (1.38), 428 (1.34), 535 (1.13). At q = (3/4, 1/4, 1/4), which stands for 25.0% of the zone: 90 (2.10), 119 (2.40), 164 (2.89), 237 (2.34), 271 (2.86), 296 (1.77), 418 (1.57), 442 (1.24), 558 (0.95). At q = (3/4, 1/4, 1/4), which stands for 50.0% of the zone: 104 (2.27), 128 (1.89), 178 (1.66), 246 (2.86), 280 (2.33), 297 (2.02), 420 (1.34), 440 (1.37), 571 (0.94). Here q is in the reciprocal axes of the conventional cell.", "In DFT the crystal is stable at the wavevectors that were calculated, near the volume that zero-point motion gives it, and hasn't been tested elsewhere. It is stable throughout the zone in the learned potential PET-OMat, on a structure that the potential relaxed and DFT didn't. Left out are defects, melting and other changes of phase, and any anharmonicity beyond the modes' shift with strain. The spins keep their order at 0 K, so what its loss does to the volume, which makes Invar and other magnets shrink, is left out too."], "on_the_method": {"caveats": ["The wavevectors were chosen by the learned potential PET-OMat, which gives 9.4 × 10⁻⁶/K for the mean coefficient, on a structure that the potential relaxed and DFT didn't. In our tests such a set typically missed a denser one's mean coefficient by 1%, and one time in ten by 4%.", "For the middle third (289 cm⁻¹, 97% on O) those are 2.33 and 3.4, and for the highest (472 cm⁻¹, 99% on O) 1.26 and 1.4. In our test, a finer set of wavevectors typically moved such a parameter by under 0.1, but by up to 0.4, and a frequency by up to 6%."]}}, "run_times": {"this_calculation": ["The learned potential PET-OMat, relaxation, and quasi-harmonic phonons in supercells (3-atom unit cell): 27 s on 4 vCPUs (AMD EPYC).", "r²SCAN+U single point, 16 runs (6 atoms, 256 k-points, spin-polarised): 19 to 26 s each on 4 vCPUs (AMD EPYC), summing to 6.2 min.", "r²SCAN+U single point, 22 runs (12 atoms, 128 k-points, spin-polarised): 48 s to 4.0 min each on 16 vCPUs, summing to 34 min.", "Together these used 9.6 vCPU-hours."]}}